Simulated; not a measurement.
{"formula": "Pd9PtGa2", "space_group": "P4/mmm", "property": "optical response and colour of a metal", "method": {"name": "r²SCAN", "program": "dft", "known_error": "In our tests on 21 metals, its reflectance near 633 nm missed the measured one by 4 percentage points in the median, but by 19 to 28 in copper, TiN and AuAl₂, and in an earlier test by 38 in VN."}, "notes": ["The spectrum is that of independent particles, without local fields or spin–orbit coupling. The free electrons' damping isn't calculated, but taken as 0.1 eV. The transitions between bands are smeared by 0.1 eV, and their lifetimes, which would smooth peaks and dips, are left out.", "A reflectance is a flat surface's at normal incidence, and the colour is that of its mirror reflection in daylight. They and ε are means over polarisations. The film is free-standing and has that mean ε, and the sunlight is AM1.5G. The sphere is far smaller than the wavelength, and a value for a range is a mean over photon energy.", "The lowest plasmon is taken as the first energy at which ε₁ rises through zero with an ε₂ under 2, or under 5 if that zero is sharp."], "structure": {"cell": {"a": 3.92, "c": 11.51}, "sites": [["Pd", "1a", 0, 0, 0], ["Pd", "2e", 0, 0.5, 0.5], ["Pd", "2g", 0, 0, 0.3353], ["Pd", "4i", 0, 0.5, 0.1723], ["Pt", "1c", 0.5, 0.5, 0], ["Ga", "2h", 0.5, 0.5, 0.3342]], "relaxed_in": "r²SCAN", "starting_structure": "a calculated one from the Alexandria database"}, "values": {"unscreened_plasma_energy_of_free_electrons_eV": 3.68, "least_unscreened_plasma_energy_over_polarisations_eV": 3.16, "polarisation_of_plasmon_and_onset": "across c", "lowest_plasmon_eV": null, "interband_onset_eV": null, "reflectance_percent": {"450 nm": 59, "550 nm": 63, "633 nm": 67, "650 nm": 68}, "permittivity_at_633_nm": {"ε1": -12, "ε2": 19}, "interband_ε2": {"0.5 eV": 130, "0.75 eV": 80, "1 eV": 65, "1.25 eV": 45, "1.5 eV": 32, "2 eV": 18, "3 eV": 12, "5 eV": 6.1}, "plasmonic_quality_−ε1/ε2_at_633_nm": 0.63, "colour_CIELAB": {"L*": 83, "a*": 1, "b*": 4, "C*": 4}, "sunlight_absorbed_by_an_opaque_piece_percent": 31, "daylight_through_a_10_nm_film_percent": 23, "width_of_hyperbolic_range_eV": 0.0, "absorption_of_a_small_sphere_in_water_um2_per_um3": {"400 to 700 nm": 16, "700 to 1350 nm": 3.2}, "mean_interband_ε2_from_800_to_2500_nm": 66}, "ground_state": {"method": "r²SCAN", "program": "dft", "energy_above_hull_meV_per_atom": 32, "magnetic_order": "none"}, "notes_on_the_results": {"notes": ["The free electrons' plasma energy is 3.68 eV (3.9 across c and 3.2 along c). The plasmon is given for light polarised across c, where the crystal conducts best. That polarisation's ε₁ first rises through zero at 7.36 eV, but with an ε₂ of 3.1 that is too damped to count as a plasmon. With such a loss a zero counts only if its width is under a fifth of its energy, and this one's width is 4.74 eV. That polarisation has no plasmon up to 24 eV.", "For light polarised across c, the ε₂ of the transitions between bands is already over 1 at 0.3 eV, the lowest energy that is looked at, so no onset is given.", "The absorption of a small sphere of it in water has no strong, clear peak between 0.5 and 5 eV, but rises to 77 μm² per μm³ by 5 eV. The sphere's plasmon needs ε₁ near −3.5 and a small ε₂.", "From 7.36 eV to 7.94 eV, ε₁ is negative for one polarisation and positive for another, and that is the widest of several such stretches. But to count as hyperbolic it has to be larger in size than ε₂ in both, and no such range is 0.05 eV wide. Within that stretch it comes nearest at 7.53 eV, where ε is 0.17 + 3.1i across c and −0.17 + 3.1i along c."]}, "run_times": {"this_property": ["r²SCAN single point with independent-particle optics (12 atoms, 324 k-points, 162-point k-mesh for the optics, 209 bands, k·p interpolation between the k-points): 3.0 min on 4 vCPUs (AMD EPYC)."]}}